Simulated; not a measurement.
{"formula": "SrTiPt", "space_group": "P4/nmm", "property": "magnetic ground state among collinear orders", "method": {"name": "r²SCAN", "program": "dft", "known_error": "On metals with no moment on V to Ni or in an f shell in our tests, it told rightly whether a magnet has a net moment or is an antiferromagnet in 4 of 7, gave moments to 7 of 18 that have no magnetic order, and made weak magnets' moments several times too large. Its competing phases and elements may have used any of our builds. Put on one zero, their energies agreed within 0.13 meV per atom in nine of ten, but about one magnetic run in fifty ended in another state."}, "notes": ["The values leave out spin–orbit coupling."], "values": {"magnetic_order": "none", "kind_of_order_is_decided_in_this_method": true, "net_moment_μB_per_formula_unit": 0.0}, "structure": {"origin_choice": 2, "cell": {"a": 4.494, "c": 7.407}, "sites": [["Sr", "2c", 0.25, 0.25, 0.3505], ["Ti", "2a", 0.75, 0.25, 0], ["Pt", "2c", 0.25, 0.25, 0.833]], "relaxed_in": "r²SCAN", "starting_structure": "a calculated one from the Alexandria database"}, "ground_state": {"method": "r²SCAN", "program": "dft", "energy_above_hull_meV_per_atom": 41}, "notes_on_the_results": {"notes": ["No lower state came from starting with parallel or opposed spins."]}}